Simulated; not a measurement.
{"material": "amorphous Si₇₈Al₁₄B₈ oxynitride with 14% N", "family": "silicate glasses and oxynitrides", "design": {"base": "Si", "second": "Al", "second_percent": 14, "third": "B", "third_percent": 8, "fourth": null, "fourth_percent": 0, "nitrogen": 14}, "nominal_atomic_percent": {"Al": 5.06, "B": 2.89, "N": 8.94, "O": 54.91, "Si": 28.2}, "method": "One cell of this glass, which learned potentials quenched from the melt and DFT then relaxed. One cell's values scatter about the glass's. Springs kept the hot anions from pairing. So fast a quench leaves more disorder than a real glass has, and the composition may really crystallise or unmix. VASP then calculated the cells in r²SCAN+rVV10 at one k-point, without spin. A learned potential proposes how the ions follow a strain or a field, and directions in which it slides are pinned. That can leave one cell's modulus a fifth too high. The moduli are Voigt's averages, an upper bound. Neighbours are counted within 1.32 times the cation's usual distance to its three nearest anions, and their means are over the cations. The mean bond length averages each kind of bond's median. The formation energy is from the elements' crystals and molecules, with no correction. The electrons' responses are plain r²SCAN's. The spectrum is of independent electrons on a finer mesh, with the empty bands raised by HSE06's shift. Tauc's line is fitted where α is 30,000 to 200,000 per cm, and no gap is given where it ends well below the cells' lowest transitions. The index is at 633 nm, from ε∞ in a finite field, with that spectrum's dispersion.", "check_against_measurements": {"summary": "Against measurements on dense films and bulk glasses of oxides and oxynitrides, this method's mean error, and its root-mean-square error in a change, were: density 1% low and 5% (45 cases); Young's modulus 18% low and 21% (29 cases); index 1% high and 3% (34 cases); dielectric constant κ 3% low and 37% (76 cases); Tauc gap 13% low and 23% (31 cases, and 1 with no value). Over amorphous materials of all sorts, they were 1% high and 2% for 50 bond lengths, and 1% high and 13% for 53 coordination numbers. No formation energy or thermal conductivity was compared.", "properties": {"density": {"bar": "met", "least_change_taken_as_resolved": "12%"}, "Young's modulus": {"bar": "missed, with an error in a change of 21% (23% among films), against a bar of 11% and 64% for predicting no change", "least_change_taken_as_resolved": "26%"}, "refractive index": {"bar": "missed, with an error in a change of 4.1% among films, against a bar of 3.5% and 19% for predicting no change", "least_change_taken_as_resolved": "7%"}, "dielectric constant κ": {"bar": "missed, with an error in a change of 37% (45% among films), against a bar of 15% and 90% for predicting no change", "least_change_taken_as_resolved": "57%"}, "Tauc gap": {"bar": "missed, with an error in a change of 23%, against a bar of 9% and 39% for predicting no change", "least_change_taken_as_resolved": "26%"}, "mean bond length": {"bar": "missed, with an error in a change of 2.7% among films, against a bar of 2% and 22% for predicting no change", "least_change_taken_as_resolved": "4%"}, "mean coordination number": {"bar": "missed, with an error in a change of 13% (15% among films), against a bar of 10% and 69% for predicting no change", "least_change_taken_as_resolved": "17%"}}}, "atoms_in_the_cell": {"Al": 4, "B": 3, "N": 9, "O": 55, "Si": 29}, "density_g_per_cm3": 2.338, "youngs_modulus_gpa": 76.374, "mean_coordination": 3.889, "mean_bond_length_angstrom": 1.635, "formation_energy_ev_per_atom": -2.645, "static_dielectric_constant": 4.454, "refractive_index": 1.544, "tauc_gap_ev": 6.498, "bulk_modulus_gpa": 42.207, "shear_modulus_gpa": 31.865, "electronic_dielectric_constant": 2.352, "hse06_gap_between_levels_at_gamma_ev": 4.891, "failures": [], "structure_from_the_learned_potential": {"cubic_cell_side_angstrom": 11.178, "positions_angstrom": {"Al": [[4.835, 3.694, 5.955], [6.8, 6.153, 10.504], [1.269, 9.999, 10.749], [0.142, 4.515, 1.265]], "B": [[6.713, 8.703, 9.167], [7.388, 8.578, 0.457], [2.725, 1.001, 10.281]], "N": [[3.497, 5.05, 0.274], [0.335, 2.434, 8.697], [4.123, 9.818, 2.659], [0.942, 2.91, 0.698], [5.464, 7.797, 2.998], [10.575, 4.457, 10.63], [3.362, 1.8, 0.067], [1.171, 6.082, 1.656], [10.323, 1.405, 6.746]], "O": [[1.342, 11.165, 7.51], [5.912, 1.067, 10.595], [6.391, 9.316, 0.975], [6.34, 9.982, 9.31], [2.183, 9.907, 0.977], [6.353, 4.131, 5.407], [11.012, 3.8, 5.754], [6.666, 6.283, 1.04], [8.798, 4.29, 4.856], [7.597, 6.408, 6.114], [1.438, 5.234, 7.034], [0.078, 7.997, 3.579], [3.813, 10.641, 6.979], [9.941, 1.903, 4.184], [1.588, 10.09, 3.519], [2.371, 0.993, 2.384], [9.132, 8.348, 7.216], [10.999, 9.11, 11.019], [2.348, 9.406, 9.179], [3.029, 3.409, 2.347], [10.588, 10.491, 4.805], [8.909, 10.654, 0.074], [7.968, 5.072, 9.924], [6.906, 10.246, 3.341], [3.945, 5.088, 6.312], [9.55, 4.089, 8.013], [8.043, 0.821, 9.16], [1.442, 0.516, 10.354], [9.868, 6.486, 8.924], [5.865, 0.932, 7.858], [2.998, 7.175, 7.8], [1.919, 7.051, 10.258], [3.119, 4.759, 8.812], [5.684, 0.044, 5.363], [10.501, 6.446, 6.29], [4.285, 2.103, 6.192], [5.041, 3.403, 9.783], [7.165, 8.003, 10.309], [4.881, 5.237, 2.727], [7.167, 9.016, 5.628], [7.277, 5.877, 3.572], [8.255, 0.256, 5.341], [0.532, 8.026, 8.065], [2.65, 7.478, 3.576], [6.689, 8.002, 8.014], [3.455, 7.538, 1.141], [9.915, 1.819, 10.757], [8.625, 8.351, 0.988], [3.441, 0.61, 9.166], [10.41, 11.024, 9.065], [1.005, 5.692, 4.383], [5.349, 3.183, 1.131], [10.537, 4.127, 2.842], [5.307, 6.02, 9.657], [10.327, 10.018, 2.249]], "Si": [[0.424, 5.391, 5.822], [1.932, 7.805, 8.836], [7.472, 5.201, 5.014], [2.444, 6.421, 0.535], [2.739, 10.739, 8.163], [9.314, 0.508, 10.091], [10.309, 7.326, 7.65], [6.121, 6.303, 2.541], [4.209, 4.258, 1.643], [4.273, 4.838, 9.931], [1.189, 6.828, 3.215], [10.554, 3.018, 7.354], [2.324, 2.27, 1.38], [6.495, 0.42, 9.237], [3.809, 8.079, 2.632], [4.886, 0.663, 6.602], [2.958, 5.573, 7.449], [2.615, 10.581, 2.356], [4.967, 2.311, 10.981], [9.486, 4.993, 9.459], [11.159, 2.854, 10.451], [7.036, 10.473, 4.938], [5.796, 9.421, 2.507], [7.644, 7.916, 6.694], [0.049, 9.64, 3.551], [9.812, 0.676, 5.265], [0.084, 0.818, 8.084], [9.788, 9.493, 0.815], [10.023, 3.509, 4.195]]}}, "structure_relaxed_by_dft": {"cubic_cell_side_angstrom": 11.168, "positions_angstrom": {"Al": [[4.819, 3.686, 5.935], [6.787, 6.156, 10.493], [1.262, 9.99, 10.744], [0.124, 4.522, 1.252]], "B": [[6.697, 8.701, 9.154], [7.378, 8.569, 0.451], [2.724, 1.002, 10.285]], "N": [[3.495, 5.041, 0.281], [0.336, 2.436, 8.693], [4.121, 9.816, 2.655], [0.946, 2.928, 0.69], [5.467, 7.795, 2.987], [10.542, 4.45, 10.623], [3.363, 1.801, 0.082], [1.168, 6.08, 1.651], [10.324, 1.403, 6.74]], "O": [[1.353, 11.158, 7.507], [5.909, 1.072, 10.589], [6.385, 9.314, 0.965], [6.309, 9.975, 9.308], [2.17, 9.887, 0.984], [6.348, 4.121, 5.417], [11.004, 3.792, 5.744], [6.66, 6.273, 1.039], [8.796, 4.275, 4.857], [7.599, 6.401, 6.108], [1.432, 5.221, 7.034], [0.073, 7.978, 3.587], [3.824, 10.616, 6.978], [9.952, 1.894, 4.174], [1.587, 10.07, 3.523], [2.341, 0.991, 2.382], [9.127, 8.354, 7.204], [10.99, 9.087, 11.009], [2.349, 9.396, 9.177], [3.023, 3.405, 2.361], [10.577, 10.471, 4.812], [8.906, 10.638, 0.077], [7.942, 5.076, 9.89], [6.905, 10.251, 3.323], [3.936, 5.084, 6.292], [9.547, 4.092, 7.999], [8.039, 0.805, 9.148], [1.439, 0.517, 10.359], [9.86, 6.487, 8.914], [5.855, 0.943, 7.85], [2.997, 7.17, 7.786], [1.923, 7.035, 10.246], [3.115, 4.752, 8.803], [5.684, 0.046, 5.356], [10.492, 6.439, 6.283], [4.26, 2.098, 6.179], [5.045, 3.408, 9.783], [7.157, 7.995, 10.296], [4.869, 5.242, 2.738], [7.17, 9.007, 5.601], [7.28, 5.863, 3.57], [8.251, 0.263, 5.335], [0.534, 8.027, 8.056], [2.653, 7.469, 3.567], [6.687, 8.007, 7.996], [3.458, 7.535, 1.135], [9.912, 1.812, 10.744], [8.613, 8.337, 0.992], [3.441, 0.609, 9.167], [10.411, 11.006, 9.059], [1.014, 5.681, 4.381], [5.346, 3.183, 1.146], [10.53, 4.129, 2.837], [5.29, 6.034, 9.649], [10.32, 10.002, 2.253]], "Si": [[0.425, 5.384, 5.817], [1.933, 7.797, 8.828], [7.471, 5.188, 5.016], [2.444, 6.415, 0.538], [2.748, 10.722, 8.159], [9.309, 0.5, 10.081], [10.299, 7.328, 7.639], [6.12, 6.295, 2.544], [4.201, 4.257, 1.656], [4.267, 4.839, 9.926], [1.19, 6.818, 3.211], [10.548, 3.013, 7.348], [2.312, 2.274, 1.388], [6.485, 0.42, 9.226], [3.814, 8.077, 2.627], [4.88, 0.663, 6.592], [2.955, 5.567, 7.44], [2.608, 10.571, 2.358], [4.966, 2.315, 10.98], [9.468, 4.993, 9.443], [11.148, 2.858, 10.441], [7.035, 10.469, 4.924], [5.791, 9.421, 2.498], [7.64, 7.915, 6.678], [0.047, 9.622, 3.56], [9.81, 0.674, 5.262], [0.092, 0.819, 8.081], [9.779, 9.474, 0.82], [10.022, 3.5, 4.189]]}}, "run_times": ["melt and quench on the learned potential PET-MAD-S 1.6 (with VASP's single points, to correct its pressure), 6 runs (100 to 102 atoms): 2,830 to 3,254 s each on 4 vCPUs (Intel Xeon).", "r²SCAN+rVV10 relaxation in VASP, 6 runs (100 to 102 atoms): 194 to 433 s each on 16 vCPUs (AMD EPYC, Intel Xeon).", "r²SCAN response to a field in VASP, 4 runs (100 to 102 atoms): 553 to 1,516 s each on 16 vCPUs (AMD EPYC, Intel Xeon).", "r²SCAN+rVV10 force constants in VASP, 4 runs (100 to 102 atoms): 513 to 778 s each on 16 vCPUs (AMD EPYC, Intel Xeon).", "r²SCAN+rVV10 elastic constants in VASP, 6 runs (100 to 102 atoms): 506 to 878 s each on 16 vCPUs (AMD EPYC, Intel Xeon).", "HSE06 levels in VASP, 4 runs (100 to 102 atoms): 123 to 153 s each on 16 vCPUs (AMD EPYC, Intel Xeon).", "r²SCAN optical spectrum in VASP, 4 runs (100 to 102 atoms): 347 to 628 s each on 16 vCPUs (AMD EPYC, Intel Xeon).", "r²SCAN response to a field in VASP (again, by damped steps, as the Born charges had missed their sum rule), 2 runs (100 to 102 atoms): 1,384 to 2,015 s each on 16 vCPUs (AMD EPYC)."]}